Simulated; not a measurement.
{"material": "amorphous SiO₂/largely crystalline HfO₂ with an oxide layer of 75% Na and 25% Sn", "family": "dipole layers between amorphous silica and largely crystalline hafnia", "design": {"dopant": "Sn", "codopant": "Na", "share": 75}, "added_cations_1e14_per_cm2": {"Na": 5.44, "Sn": 1.81}, "method": "Learned potentials made this structure. NEP89 quenched the two films, and PET-MAD relaxed them, and then, with every mass set to 25 u, melted the middle of the stack at 5000 K, held it at 3200 K for 4.5 ps, cooled it to 1400 K in 9 ps and then to 100 K, and relaxed it. r²SCAN at 500 eV (PAW, Γ point, dipole correction) then relaxed it for up to 12 steps, towards 0.12 eV/Å. Atoms tagged 0 stayed where the potentials put them, and those tagged 2 moved as one body. The undoped stacks' and crystalline oxides' values were calculated beforehand in the DFT code, with the same PAW files. A threshold shift is the vacuum step of a blank, which is the same stack with a layer of HfO₂, less this stack's.", "check_against_measurements": "This method missed its check: for six elements, differences between mean shifts were 0.32 V off, where 0.25 was allowed and predicting no change gives 0.44. That supports a large change's direction, and not its size. The other quantities are unchecked. No measured shift was compared for Na. No measured shift was compared for Sn.", "limits": "There is no silicon channel, gate metal or fixed charge, and the layer was put at the interface by hand. The potentials have no explicit long-range electrostatics. PET-MAD's energies favour large dipoles more than r²SCAN's do, so it probably exaggerates differences between layers. The slab's free faces can set its gap. The melt's height is fixed by an assumed volume for each oxide, which the added thickness mostly repeats.", "note": "This is one small glass. Its step scatters from glass to glass by 0.6 to 1.2 V, depending on the layer, so only the mean of many is a prediction. A state's shares are as the DFT code divides it among the atoms, and another division would give other shares.", "zero_of_the_shifts": "The blank only adds HfO₂ to HfO₂, which should shift nothing, yet its vacuum step lies 0.26 ± 0.05 V from that of the stack with no layer, for an unknown cause. So the zero of these shifts is unsure by about that much, and those from the blank were mostly more negative than the measured ones.", "threshold_shift_of_all_cells_V": {"mean": -1.238, "standard_error": 0.077, "cells": 121, "mean_from_the_stack_with_no_layer": -0.966}, "r2SCAN": {"vacuum_step_hafnia_less_silica_eV": -0.531, "slab_gap_eV": 4.005, "highest_filled_state_shares": {"O": 0.93, "Si": 0.05, "Hf": 0.0, "Na": 0.01, "Sn": 0.0}, "lowest_empty_state_shares": {"O": 0.62, "Si": 0.09, "Hf": 0.07, "Na": 0.08, "Sn": 0.15}, "threshold_shift_V": -0.485, "largest_force_left_eV_per_angstrom": 0.106, "dopants": {"Na": {"effective_coordination_number": 3.93, "oxygen_bond_angstrom": 2.339, "share_of_its_oxygens_on_Si": 0.71, "share_of_its_oxygens_on_Hf": 0.43}, "Sn": {"effective_coordination_number": 4.82, "oxygen_bond_angstrom": 2.008, "share_of_its_oxygens_on_Si": 0.1, "share_of_its_oxygens_on_Hf": 0.8}}, "Si_O_Si_bridges": 42, "oxygens_on_one_Si": 12, "O_O_bonds": 0}, "structure_from_the_learned_potentials": {"cell_angstrom": [10.5, 10.5, 29.0], "elements": "O Si O O O Si Si Si Si O O Si O O O O Si O O O O O O Si O Si O O O O O Si O O O O Si O O Si O O Si O Si Si O O O Si Si Si Si O Si Si O Si O O O Si Si O O O O O O O O O O Hf O O O Hf Hf Hf O O O Hf O O O O Hf Hf Hf Hf O Hf Hf O O O O O Hf Hf O O O Hf Hf Hf O O O O O O O Hf O O O O O O O Hf O O Hf Hf Hf O O Hf O O O O Hf O O O O O O Hf O Na Na O Na Na O O Sn O O O Sn Na Na", "tags": "100111011111110000011000110101110111101010111000010100011101000001110001222211122121211111112122112221212221222211121112211212122111221122112212111111111111111", "positions_angstrom": [[4.924, 0.141, 11.916], [4.524, 10.298, 6.119], [1.972, 4.996, 6.665], [3.351, 0.255, 9.959], [3.154, 3.928, 13.696], [7.812, 2.997, 12.453], [3.104, 3.962, 7.236], [0.674, 7.161, 15.287], [5.738, 9.31, 11.38], [1.222, 9.04, 10.02], [6.718, 5.719, 17.098], [9.883, 7.882, 12.486], [4.397, 2.634, 10.466], [7.264, 3.28, 10.904], [4.598, 0.019, 7.757], [3.506, 0.895, 5.456], [0.924, 6.164, 7.131], [7.426, 4.479, 6.513], [9.435, 8.549, 8.829], [8.747, 4.421, 12.524], [7.251, 9.646, 11.736], [1.912, 10.171, 7.061], [0.801, 6.593, 8.7], [9.848, 1.529, 6.464], [0.416, 7.581, 13.692], [5.758, 6.223, 11.496], [3.828, 8.836, 5.895], [8.046, 5.419, 14.855], [4.62, 3.964, 6.568], [6.968, 3.054, 13.797], [2.307, 3.982, 11.141], [0.265, 7.894, 9.625], [3.237, 8.404, 8.414], [8.559, 1.503, 12.354], [4.516, 5.361, 10.929], [8.497, 7.122, 12.93], [3.912, 1.214, 11.169], [7.57, 10.186, 7.713], [6.338, 5.652, 12.891], [2.565, 8.672, 6.94], [9.688, 9.516, 12.332], [9.697, 3.078, 6.87], [7.917, 5.631, 13.287], [5.389, 7.785, 11.846], [2.183, 3.17, 12.652], [2.15, 1.126, 6.339], [9.974, 0.565, 7.777], [9.91, 5.659, 6.747], [6.497, 2.114, 7.1], [3.68, 4.132, 10.264], [7.138, 0.727, 6.529], [8.589, 0.025, 11.652], [8.919, 4.444, 7.218], [8.658, 4.427, 8.837], [4.135, 9.626, 9.042], [7.293, 4.464, 9.774], [5.475, 9.182, 9.79], [4.126, 2.08, 16.489], [6.092, 4.233, 8.715], [2.76, 1.641, 12.214], [2.488, 2.455, 7.235], [8.942, 10.105, 8.595], [6.124, 3.7, 7.171], [1.508, 7.546, 6.457], [8.492, 1.073, 5.684], [7.001, 5.934, 10.437], [8.914, 0.314, 10.076], [10.244, 7.158, 11.059], [3.309, 4.565, 8.701], [6.03, 0.002, 5.583], [0.724, 1.404, 5.607], [0.66, 3.102, 13.024], [3.606, 2.73, 21.726], [5.356, 3.847, 22.007], [0.109, 5.257, 21.525], [5.349, 5.218, 23.476], [0.62, 6.97, 18.712], [7.206, 10.173, 19.299], [7.008, 5.06, 19.203], [7.109, 1.264, 23.117], [7.106, 0.007, 21.535], [5.01, 3.388, 16.046], [1.855, 10.468, 23.489], [3.134, 4.691, 15.573], [7.103, 7.981, 21.718], [5.314, 9.672, 19.874], [1.911, 9.36, 19.846], [7.944, 10.123, 14.982], [1.963, 8.35, 17.929], [3.574, 0.205, 19.371], [10.455, 5.264, 19.444], [1.867, 2.848, 18.183], [3.594, 5.258, 21.525], [6.994, 3.966, 15.861], [8.859, 3.846, 22.01], [8.852, 5.22, 23.477], [0.26, 1.569, 17.777], [5.265, 4.047, 19.884], [8.861, 10.468, 23.487], [5.356, 10.468, 23.49], [5.353, 9.098, 22.017], [3.779, 5.348, 19.405], [3.603, 0.006, 21.533], [3.336, 9.76, 17.682], [0.108, 2.731, 21.728], [3.599, 6.509, 23.111], [1.856, 3.848, 22.014], [0.147, 0.218, 19.384], [0.108, 0.008, 21.529], [0.102, 7.982, 21.721], [5.36, 2.411, 23.536], [1.848, 7.661, 23.54], [8.87, 3.931, 19.883], [3.435, 7.032, 18.226], [6.584, 0.778, 17.787], [3.607, 1.261, 23.117], [1.33, 5.663, 15.329], [8.674, 6.314, 19.096], [5.543, 6.476, 19.238], [1.859, 2.41, 23.544], [5.354, 7.658, 23.539], [1.768, 8.178, 15.907], [4.388, 6.146, 15.747], [7.101, 6.511, 23.106], [0.111, 4.059, 17.855], [7.099, 5.257, 21.521], [5.306, 7.144, 17.204], [8.854, 9.099, 22.013], [0.108, 1.26, 23.117], [2.573, 2.572, 16.145], [7.344, 8.646, 17.864], [9.232, 7.933, 18.039], [7.11, 2.732, 21.723], [8.849, 7.661, 23.538], [5.504, 8.611, 15.871], [1.853, 4.255, 19.873], [1.852, 9.099, 22.014], [3.602, 7.982, 21.726], [1.881, 1.423, 19.663], [3.093, 4.498, 17.704], [1.853, 5.219, 23.487], [8.857, 2.411, 23.544], [8.994, 9.17, 19.864], [0.102, 6.513, 23.11], [9.785, 7.318, 16.149], [7.771, 7.871, 15.06], [0.137, 4.783, 11.201], [8.664, 2.799, 15.998], [3.434, 9.473, 15.196], [10.226, 4.106, 14.844], [8.759, 1.135, 19.33], [3.901, 1.86, 18.117], [6.402, 10.365, 16.062], [0.125, 9.42, 17.851], [4.664, 0.826, 15.631], [7.219, 3.498, 17.921], [9.024, 2.639, 17.993], [1.056, 0.648, 10.012], [9.512, 1.098, 14.666]]}, "structure_after_r2SCAN": {"cell_angstrom": [10.5, 10.5, 29.0], "elements": "O Si O O O Si Si Si Si O O Si O O O O Si O O O O O O Si O Si O O O O O Si O O O O Si O O Si O O Si O Si Si O O O Si Si Si Si O Si Si O Si O O O Si Si O O O O O O O O O O Hf O O O Hf Hf Hf O O O Hf O O O O Hf Hf Hf Hf O Hf Hf O O O O O Hf Hf O O O Hf Hf Hf O O O O O O O Hf O O O O O O O Hf O O Hf Hf Hf O O Hf O O O O Hf O O O O O O Hf O Na Na O Na Na O O Sn O O O Sn Na Na", "tags": "100111011111110000011000110101110111101010111000010100011101000001110001222211122121211111112122112221212221222211121112211212122111221122112212111111111111111", "positions_angstrom": [[4.904, 0.118, 11.918], [4.524, 10.298, 6.119], [1.972, 4.996, 6.665], [3.345, 0.241, 9.948], [3.298, 3.881, 13.498], [7.892, 2.998, 12.338], [3.104, 3.962, 7.236], [0.898, 7.149, 15.038], [5.732, 9.295, 11.376], [1.237, 9.032, 9.999], [6.913, 5.683, 16.883], [9.941, 7.885, 12.375], [4.397, 2.621, 10.465], [7.25, 3.235, 10.832], [4.598, 0.019, 7.757], [3.506, 0.895, 5.456], [0.924, 6.164, 7.131], [7.426, 4.479, 6.513], [9.435, 8.549, 8.829], [8.798, 4.435, 12.315], [7.238, 9.65, 11.749], [1.912, 10.171, 7.061], [0.801, 6.593, 8.7], [9.848, 1.529, 6.464], [0.57, 7.567, 13.471], [5.767, 6.206, 11.492], [3.828, 8.836, 5.895], [8.278, 5.354, 14.702], [4.62, 3.964, 6.568], [7.051, 3.064, 13.677], [2.271, 3.937, 11.077], [0.27, 7.901, 9.587], [3.237, 8.404, 8.414], [8.649, 1.519, 12.268], [4.516, 5.332, 10.951], [8.566, 7.136, 12.847], [3.911, 1.196, 11.147], [7.57, 10.186, 7.713], [6.421, 5.657, 12.865], [2.565, 8.672, 6.94], [9.741, 9.515, 12.226], [9.697, 3.078, 6.87], [8.025, 5.624, 13.164], [5.382, 7.768, 11.832], [2.197, 3.14, 12.597], [2.15, 1.126, 6.339], [9.974, 0.565, 7.777], [9.91, 5.659, 6.747], [6.497, 2.114, 7.1], [3.677, 4.117, 10.258], [7.138, 0.727, 6.529], [8.582, 0.014, 11.644], [8.919, 4.444, 7.218], [8.658, 4.427, 8.837], [4.135, 9.626, 9.042], [7.294, 4.462, 9.759], [5.48, 9.184, 9.784], [4.318, 2.034, 16.196], [6.092, 4.233, 8.715], [2.696, 1.586, 12.138], [2.488, 2.455, 7.235], [8.942, 10.105, 8.595], [6.124, 3.7, 7.171], [1.508, 7.546, 6.457], [8.492, 1.073, 5.684], [6.993, 5.934, 10.41], [8.869, 0.303, 10.062], [10.238, 7.131, 10.965], [3.309, 4.565, 8.701], [6.03, 0.002, 5.583], [0.724, 1.404, 5.607], [0.7, 3.07, 13.062], [3.838, 2.639, 21.414], [5.589, 3.756, 21.696], [0.342, 5.166, 21.214], [5.582, 5.127, 23.164], [0.88, 6.886, 18.423], [7.431, 10.069, 18.98], [7.225, 5.025, 18.94], [7.341, 1.173, 22.805], [7.339, -0.084, 21.223], [5.181, 3.369, 15.808], [2.088, 10.376, 23.177], [3.377, 4.706, 15.35], [7.336, 7.89, 21.406], [5.546, 9.585, 19.555], [2.156, 9.282, 19.535], [8.187, 10.153, 14.634], [2.205, 8.292, 17.64], [3.813, 0.128, 19.063], [10.714, 5.175, 19.134], [2.07, 2.761, 17.883], [3.827, 5.167, 21.214], [7.17, 3.924, 15.667], [9.092, 3.754, 21.698], [9.085, 5.129, 23.165], [0.442, 1.512, 17.512], [5.483, 3.986, 19.576], [9.094, 10.377, 23.175], [5.589, 10.377, 23.178], [5.586, 9.007, 21.705], [4.008, 5.285, 19.113], [3.836, -0.085, 21.221], [3.61, 9.674, 17.373], [0.341, 2.64, 21.416], [3.832, 6.418, 22.799], [2.089, 3.757, 21.702], [0.372, 0.142, 19.09], [0.34, -0.083, 21.217], [0.335, 7.891, 21.409], [5.592, 2.32, 23.225], [2.081, 7.57, 23.229], [9.129, 3.825, 19.572], [3.674, 6.978, 17.948], [6.84, 0.677, 17.468], [3.84, 1.17, 22.805], [1.579, 5.671, 15.078], [8.932, 6.227, 18.855], [5.763, 6.436, 19.0], [2.092, 2.319, 23.232], [5.587, 7.567, 23.227], [1.991, 8.183, 15.615], [4.637, 6.149, 15.503], [7.334, 6.42, 22.794], [0.329, 3.995, 17.521], [7.332, 5.166, 21.21], [5.554, 7.163, 16.972], [9.087, 9.008, 21.701], [0.341, 1.168, 22.805], [2.764, 2.5, 15.869], [7.577, 8.506, 17.584], [9.485, 7.844, 17.808], [7.343, 2.641, 21.411], [9.082, 7.57, 23.226], [5.782, 8.605, 15.583], [2.078, 4.151, 19.57], [2.085, 9.008, 21.702], [3.834, 7.89, 21.415], [2.11, 1.331, 19.35], [3.276, 4.449, 17.42], [2.086, 5.128, 23.176], [9.09, 2.32, 23.232], [9.23, 9.081, 19.562], [0.335, 6.422, 22.799], [10.02, 7.256, 15.911], [8.004, 7.872, 14.968], [0.195, 4.842, 11.069], [8.819, 2.723, 15.787], [3.706, 9.395, 14.899], [10.42, 4.15, 14.947], [8.97, 1.03, 19.054], [4.131, 1.786, 17.819], [6.631, 10.39, 15.69], [0.364, 9.348, 17.567], [4.882, 0.816, 15.3], [7.398, 3.432, 17.698], [9.203, 2.568, 17.763], [1.032, 0.591, 10.486], [9.834, 1.162, 14.445]]}, "run_times": ["melt and quench of 2 cells with the learned potential PET-MAD, 64 runs (159 atoms): 3,221 to 5,228 s each on 4 vCPUs (AMD EPYC, Intel Xeon).", "r²SCAN relaxation, 124 runs (159 atoms): 97 to 925 s each on 16 vCPUs (AMD EPYC, Intel Xeon).", "HSE06 single point, 4 runs (159 atoms): 355 to 766 s each on 16 vCPUs (AMD EPYC, Intel Xeon)."]}